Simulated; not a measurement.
{"formula": "MgNb2O6", "space_group": "Pbcn", "property": "spin–orbit splittings at the band edges", "method": {"name": "r²SCAN with spin–orbit coupling", "program": "dft", "known_error": "In our tests on 11 semiconductors with no atom heavier than tellurium, r²SCAN's split-off energies were typically 5% under the measured ones (in Carrier and Wei, arXiv:cond-mat/0403409), while its gaps are usually too narrow, and its spin splittings have had only one test against measurement (Sakano et al., arXiv:1205.3005)."}, "notes": ["The bands, and so the gap, were made self-consistent with spin–orbit coupling, with no atom moved.", "The crystal has an inversion, which with time reversal keeps every level twofold, so no band's spins are split.", "The remaining notes are on the crystal's structure and ground state.", "In a wide-gap oxide of Ti, V, Nb, Ta, Mo or W, the gap in r²SCAN is typically 0 to 15% below the measured edge of absorption, by our tests."], "values": {"r²SCAN_gap_without_the_coupling_eV": 4.11, "r²SCAN_gap_with_the_coupling_eV": 4.11, "valence_top_at": "Γ", "conduction_bottom_at": "Γ", "valence_spin_splitting_meV": 0, "valence_spin_splitting_coefficient_α_eV_Å": 0, "conduction_spin_splitting_meV": 0, "conduction_spin_splitting_coefficient_α_eV_Å": 0}, "measured": ["Measured: optical gap 4.2 eV (single crystal, 15 K, optical absorption edge)."], "structure": {"cell": {"a": 14.218, "b": 5.716, "c": 5.028}, "sites": [["Mg", "4c", 0, 0.1654, 0.25], ["Nb", "8d", 0.1597, 0.3161, 0.748], ["O", "8d", 0.0793, 0.1154, 0.5904], ["O", "8d", 0.0958, 0.3948, 0.0714], ["O", "8d", 0.2444, 0.3751, 0.4202]], "relaxed_in": "r²SCAN", "starting_structure": "a measured one from the Crystallography Open Database"}, "ground_state": {"method": "r²SCAN", "program": "dft", "energy_above_hull_meV_per_atom": 0, "magnetic_order": "none"}, "notes_on_the_results": {"notes": ["Without the coupling, neither edge is a threefold level that lies clear of the other bands, so no split-off energy is given."]}, "run_times": {"this_property": ["r²SCAN+SOC single point with band energies (36 atoms, 24 k-points, with a search for the band edges): 27 min on 16 vCPUs (AMD EPYC)."]}}